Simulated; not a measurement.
{"formula": "Na2CaUF8", "space_group": "I-4m2", "property": "effective masses", "method": {"name": "r²SCAN+U without spin–orbit coupling or phonons, as the bare bands' conductivity masses, averaged over each edge's carriers at 300 K", "program": "The DFT code and BoltzTraP2 26.3.1"}, "notes": ["A carrier's mass is the harmonic mean over directions.", "The distance to the next band is the least at one k-point, among the states within 0.1 eV of the edge.", "The masses are averaged over magnetic domains.", "A density-of-states mass is that of one band with both spins which would hold as many carriers.", "The moments are held in their order, which a real crystal may have lost at 300 K. Another order, even of nearly the same energy, can halve or double a heavy mass.", "Values are capped at 50 mₑ. A heavier mass is only rough, and the interpolation's noise can make it far too light.", "These masses can depend strongly on the U, and with the same U two codes differed by a quarter in one of our tests. Real carriers in such a crystal may hop as small polarons, which are left out.", "In reality an actinide's 5f bands are much changed by spin–orbit coupling and by correlation, which are left out, so the figures for any edge that is made of them are only a rough guide.", "Coordinates of k are in the reciprocal axes of the conventional cell.", "The remaining notes are on the crystal's structure and ground state.", "The ground state's moments on uranium are the spins alone, without the orbital moments that spin–orbit coupling brings. The real moments on uranium, and their order, may be quite different, or they may vanish.", "An order of f orbitals can distort a crystal far more here than it really does.", "In our tests on UO₂, CeO₂ and CeF₃, the gap in r²SCAN+U was about 1 to 3 eV too narrow (against the measured gaps in Chen and Kaltsoyannis, J. Phys. Chem. C 126, 11426, 2022; Lukens et al., Chemical Science, 2023; and Itoh et al., Journal of Luminescence, 2009).", "With spin–orbit coupling a gap in r²SCAN+U is usually too narrow, so it needn't be nearer the real one than the gap without.", "r²SCAN+U can choose the wrong magnetic order, or give one to a crystal that really has none."], "caution": "Some of these results are doubtful; see the notes after them.", "values": {"electron_mass_mₑ": "over 50", "electron_masses_by_direction_mₑ": {"in the ab plane": "over 50", "along c": "over 50"}, "electron_density_of_states_mass_mₑ": 29, "effective_density_of_conduction_states_at_300_K_per_cm3": 3.8e+21, "conduction_bottom_at": "zone-boundary point k = (0.5, 0, 0.5)", "distance_to_the_next_conduction_band_of_its_spin_eV": 0.0, "distance_to_the_conduction_bottom_of_the_other_spin_eV": 1.07, "hole_mass_mₑ": "over 50", "hole_masses_by_direction_mₑ": {"in the ab plane": "over 50", "along c": "over 50"}, "hole_density_of_states_mass_mₑ": 25, "effective_density_of_valence_states_at_300_K_per_cm3": 3.1e+21, "valence_top_at": "zone-boundary point k = (0.5, 0.5, 0)", "distance_to_the_next_valence_band_of_its_spin_eV": 0.03, "distance_to_the_valence_top_of_the_other_spin_eV": "over 3"}, "structure": {"cell": {"a": 5.473, "c": 10.9}, "sites": [["Na", "2a", 0, 0, 0], ["Na", "2c", 0, 0.5, 0.25], ["Ca", "2b", 0, 0, 0.5], ["U", "2d", 0, 0.5, 0.75], ["F", "16j", 0.2363, 0.2551, 0.6275]], "relaxed_in": "r²SCAN+U (U = 1 eV on uranium)", "starting_structure": "a calculated one from the Alexandria database"}, "ground_state": {"method": "r²SCAN+U", "program": "dft", "energy_above_hull_meV_per_atom": 9, "magnetic_order": "ferromagnetic", "kind_of_order_is_decided_in_this_method": false}, "notes_on_the_results": {"notes": ["Electrons, whose edge lies at the zone-boundary point k = (0.5, 0, 0.5): 130 mₑ in the ab plane and 380 along c, with a harmonic mean of 170. Their density-of-states mass, that of one band with both spins which would hold as many carriers as all their valleys do, is 28.5 mₑ. At the edge's own wavevector, the next band of its spin lies 0.07 eV higher. Among the states within 0.1 eV of the edge, that vertical distance falls to zero. The other spin's edge lies about 1.07 eV higher.", "The valence band comes within 0.02 eV of its top at the zone-boundary point k = (0.5, 0, 0.5) too.", "Holes, whose edge lies at the zone-boundary point k = (0.5, 0.5, 0): 72 mₑ in the ab plane and 490 along c, with a harmonic mean of 100. Their band comes within 0.02 eV of that edge at the zone-boundary point k = (0.5, 0, 0.5), where the gap counts as direct. Their density-of-states mass, that of one band with both spins which would hold as many carriers as all their valleys do, is 24.5 mₑ. At the edge's own wavevector, the next band of its spin lies 0.07 eV lower. Among the states within 0.1 eV of the edge, that vertical distance falls to about 0.03 eV. The other spin's edge lies about 3.20 eV lower.", "The gap of these bands, 1.92 eV, is well under HSE06's, 3.52, so their edges may be other states than the real ones, or have other shapes.", "The remaining notes are on the crystal's structure and ground state.", "The magnetic order is undecided, since the lowest states are too close to rank with confidence.", "An order of the f orbitals strains the crystal by up to 1.1% and shifts atoms by up to 0.03 Å, which is averaged out in the structure that is given."], "on_the_method": {"known_error": "We have no test on magnets or on bands as narrow as its electrons' and holes', whose masses depend strongly on the functional and the U, and whose real carriers often hop as small polarons."}}, "run_times": {"this_property": ["r²SCAN+U single point with band energies, 5 runs (12 atoms, 240 k-points, spin-polarised): from 31 s (bands at 40 k-points) to 84 s (bands at 320 k-points) on 16 vCPUs, summing to 4.1 min.", "BoltzTraP2, band interpolation and Boltzmann transport (12 atoms, 4 bands, 95 irreducible k-points): 5 s on 4 vCPUs (AMD EPYC).", "Together these used 66 vCPU-minutes."]}}